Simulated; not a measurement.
{"formula": "MnTiTeO6", "space_group": "P-31c", "property": "altermagnetism and spin splitting", "method": {"name": "r²SCAN+U (U = 1.7 eV on Mn and 1.4 eV on Ti)", "program": "dft", "known_error": "Its classing of a given order agreed with a second analysis for all 137 antiferromagnets in our tests, and r²SCAN overstated the largest splitting by 40% in the one metal that we set against photoemission (Yang et al., arXiv:2405.12575)."}, "notes": ["These values belong to the calculated collinear order, which may well not be the real one, and another order would have others.", "In the calculated order, spins are opposed in all of the Mn–Mn pairs at 4.63 Å and in none at 5.12 Å. The real crystal's pattern can be another.", "The remaining notes are on the crystal's structure and ground state.", "In our tests on oxides of divalent Mn or Ni, the gap in r²SCAN with a U was mostly too narrow, by up to 1.8 eV.", "r²SCAN+U can choose the wrong magnetic order, or give one to a crystal that really has none."], "caution": "Some of these results are doubtful; see the notes after them.", "values": {"is_altermagnet": true, "largest_spin_moment_within_a_sphere_μB": 4.35, "wave_type": "g", "mean_splitting_in_the_top_1_eV_of_filled_states_eV": 0.011, "mean_splitting_in_the_bottom_1_eV_of_empty_states_eV": 0.006, "largest_splitting_in_those_filled_states_eV": 0.075, "is_clearly_below_other_sorts_of_order": false, "best_other_order_less_best_altermagnet_meV_per_magnetic_atom": 0.0}, "structure": {"cell": {"a": 5.12, "c": 9.267}, "sites": [["Mn", "2b", 0, 0, 0], ["Ti", "2c", "1/3", "2/3", 0.25], ["Te", "2d", "2/3", "1/3", 0.25], ["O", "12i", 0.0064, 0.3643, 0.6366]], "relaxed_in": "r²SCAN+U (U = 1.7 eV on Mn and 1.4 eV on Ti)", "starting_structure": "a calculated one from the Alexandria database"}, "ground_state": {"method": "r²SCAN+U", "program": "dft", "energy_above_hull_meV_per_atom": 30, "magnetic_order": "antiferromagnetic"}, "notes_on_the_results": {"notes": ["It is an altermagnet, of g-wave type. No translation or inversion takes one spin's atoms to the other's, but a twofold rotation does. So the two spins' bands are split, with a sign that changes across four surfaces through Γ. Of the orders that were searched, the best that isn't an altermagnet lies within 0.5 meV per Mn of it, which is too close to rank. That compares the best order of each sort on the structure and k-points of the search's rougher runs, and so leaves out what each gains by relaxing. An order that alternates from cell to cell is no altermagnet. For each of the 3 distinct ways to double the cell, the one that is most like this order was also run, with no atom moved from this order's own relaxed structure. The lowest of those, which alternates across the (101) planes, lies within 0.5 meV per Mn of it, which is too close to rank. The energy that is given for the best other order counts the lowest of the doubled cells too.", "The splittings leave out spin–orbit coupling, and are between each band and the same band of the other spin at its k-point. A mean splitting is over a mesh of 1,009 k-points that is skewed to keep off the planes where symmetry allows no splitting. The largest splitting found in the top 1 eV of the filled states is 0.075 eV, between −0.14 and −0.06 eV from the valence top, at a point near k = (0.36, −0.06, 0.18). Bands are paired in order of energy, which understates a splitting where they cross. Here k is in the reciprocal axes of the conventional cell."]}, "run_times": {"this_property": ["r²SCAN+U single point with band energies (18 atoms, 256 k-points, bands at 504 k-points, spin-polarised): 42 s on 16 vCPUs (AMD EPYC).", "r²SCAN+U single point, 4 runs (spin-polarised): from 12 s (18 atoms, 144 k-points) to 47 s (36 atoms, 72 k-points) on 16 vCPUs (AMD EPYC), summing to 2.0 min.", "Together these used 43 vCPU-minutes."]}}